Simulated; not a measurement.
{"formula": "Ca2SnO4", "space_group": "Pbam", "property": "Seebeck coefficient against doping and temperature", "of": {"carriers": "electrons"}, "method": {"name": "Boltzmann equation at a constant relaxation time, on r²SCAN's bands with spin–orbit coupling", "program": "The DFT code and BoltzTraP2 26.3.1", "known_error": "In our only tests with gaps over 1 eV in r²SCAN, on three oxides and TiCoSb, whose gaps reach 2.2 eV, it fell short of all 14 measured coefficients, typically by a third. Our checks add no k-points between the lines that a note describes, so a value can occasionally be off by several times what they show, above all where many bands cross near an edge, as in a supercell."}, "notes": ["Each mass is that of one parabolic band with as many electrons and the same conductivity or Seebeck coefficient.", "The values without an axis are for grains of all orientations side by side.", "While one sign of carrier conducts, the coefficient depends on how the relaxation time changes with energy, and not on its length. The second set of values has scattering in proportion to the density of states, which in doped crystals missed measurements by more, nearly always falling short, and sometimes had the wrong sign.", "The highest power factor is sought among the dopings of 10¹⁷ to 10²¹ per cm³ that give the coefficient the carriers' own sign, and leave the Fermi level within 0.5 eV of the gap.", "Doping only moves the Fermi level in the static crystal's bands, which is crude at 10²¹ per cm³. Phonon drag and polarons are left out, and whether the crystal can be so doped or so heated isn't calculated.", "The remaining notes are on the crystal's structure and ground state.", "The gap in r²SCAN is typically 20 to 30% too narrow, by our tests."], "values": {"net_doping_per_cm3": [1e+18, 1e+19, 1e+20, 1e+21], "seebeck_coefficient_microvolt_per_K": {"300 K": [-374, -186, -55, null], "600 K": [-464, -270, -104, null], "900 K": [-518, -322, -144, null]}, "seebeck_coefficient_with_scattering_by_density_of_states_microvolt_per_K": {"300 K": [-329, -146, -34, null], "600 K": [-416, -224, -69, null], "900 K": [-468, -272, -101, null]}, "seebeck_coefficient_by_axis_microvolt_per_K": {"a": {"300 K": [-373, -186, -55, null], "600 K": [-464, -269, -104, null], "900 K": [-517, -321, -143, null]}, "b": {"300 K": [-373, null, -55, null], "600 K": [-463, -269, -103, null], "900 K": [-517, -320, -142, null]}, "c": {"300 K": [-374, -187, -56, null], "600 K": [-465, -271, -106, null], "900 K": [-520, -324, -146, null]}}, "conductivity_over_relaxation_time_1e18_per_ohm_m_s": {"300 K": [0.071, 0.7, 6.6, null], "600 K": [0.069, 0.68, 6.5, null], "900 K": [0.066, 0.66, 6.4, null]}, "conductivity_over_relaxation_time_by_axis_1e18_per_ohm_m_s": {"a": {"300 K": [0.066, 0.66, 6.1, null], "600 K": [0.064, 0.63, 6.0, null], "900 K": [0.062, 0.61, 5.9, null]}, "b": {"300 K": [0.061, null, 5.6, null], "600 K": [0.058, 0.58, 5.5, null], "900 K": [0.056, 0.56, 5.3, null]}, "c": {"300 K": [0.086, 0.85, 8.1, null], "600 K": [0.084, 0.83, 8.0, null], "900 K": [0.082, 0.81, 7.9, null]}}, "fermi_level_above_the_conduction_band_bottom_eV": {"300 K": [-0.05, 0.03, 0.19, null], "600 K": [-0.15, -0.02, 0.18, null], "900 K": [-0.27, -0.09, 0.16, null]}, "conductivity_mass_in_electron_masses": {"300 K": [0.4, 0.4, 0.43, null], "600 K": [0.41, 0.41, 0.43, null], "900 K": [0.42, 0.43, 0.44, null]}, "seebeck_mass_in_electron_masses": {"300 K": [0.39, 0.39, 0.4, null], "600 K": [0.4, 0.4, 0.41, null], "900 K": [0.4, 0.4, 0.41, null]}, "highest_power_factor_over_relaxation_time_1e10_W_per_m_K2_s": {"300 K": 2.6, "600 K": 7.3, "900 K": 13}, "doping_at_that_power_factor_per_cm3": {"300 K": 2e+19, "600 K": 6e+19, "900 K": 1e+20}, "seebeck_coefficient_at_that_power_factor_microvolt_per_K": {"300 K": -132, "600 K": -134, "900 K": -134}, "gap_of_these_bands_eV": 3.53}, "structure": {"cell": {"a": 5.745, "b": 9.714, "c": 3.266}, "sites": [["Ca", "4g", 0.0703, 0.3183, 0], ["Sn", "2b", 0, 0, 0.5], ["O", "4g", 0.2274, 0.0484, 0], ["O", "4h", 0.1356, 0.8072, 0.5]], "relaxed_in": "r²SCAN", "starting_structure": "a measured one from the Crystallography Open Database"}, "ground_state": {"method": "r²SCAN", "program": "dft", "energy_above_hull_meV_per_atom": 0, "magnetic_order": "none"}, "notes_on_the_results": {"notes": ["The bands have a gap of 3.53 eV, against a gap of 3.52 eV without spin–orbit coupling.", "Within 0.3 eV of their bottom, the conduction bands have minima at Γ (one valley).", "The sums count the calculated bands' states within 1.2 eV of the band edges, with BoltzTraP2's limit on the Fermi function's argument (fd._FD_XMAX) set to 60. For the second set, our script finds the mean squared velocity at each energy in bins of 0.005 meV, on up to eight randomly shifted k-meshes.", "BoltzTraP2 interpolated the bands from 742 k-points that symmetry leaves distinct, and misses further points near the edges by about 1 meV. The crystal's lattice planes lie up to 9.7 Å apart, so each k-point near a band edge was put on a line of 12 across the zone, at right angles to those planes. As a check, the sums were repeated with lines of half as many, and with a Fourier series that is smoother from one line to the next, each time with other random shifts. That changes the given tables of Seebeck coefficients and conductivities by 5% or less, with a coefficient's size taken as at least 86 μV/K and at most 500. Any that it changes by over 5%, or doesn't give, is null, as is an axis's coefficient wherever its conductivity is. So is any mass or power factor that rests on one, or itself changes by over 10%, or whose best doping isn't settled.", "A Seebeck coefficient is also null where the Fermi level would lie over 0.5 eV beyond the gap, which wasn't calculated."]}, "run_times": {"this_property": ["r²SCAN+SOC single point with band energies, 6 runs (14 atoms, 60 k-points): from 36 s (bands at 65 k-points) to 4.0 min (bands at 172 k-points) on 16 vCPUs, summing to 13 min.", "BoltzTraP2, band interpolation and Boltzmann transport, 3 runs (14 atoms, 16 bands): from 27 s (485 irreducible k-points) to 31 s (742 irreducible k-points) on 4 vCPUs (AMD EPYC), summing to 87 s.", "BoltzTraP2, band interpolation and search for valleys (14 atoms, 16 bands, 232 irreducible k-points): 3 s on 4 vCPUs (AMD EPYC).", "Together these used 3.5 vCPU-hours."]}}